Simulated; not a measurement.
{"formula": "MgAl2SiN4", "space_group": "I-42m", "property": "point defect", "of": {"defect": "Mg vacancy"}, "method": {"name": "DD-RSH-CAM supercell at one k-point, with the atoms held where r²SCAN left them after a search in PBEsol, and corrected for its size", "program": "VASP 6.6.1, with our DFT code for the band gap and the permittivities, and pydefect 0.10.1 for the correction"}, "notes": ["Charges from +2 to −2 were calculated, in a supercell of 80 atoms whose images lie 9.5 Å apart. There, at one mean-value k-point, away from Γ, VASP relaxed 28 defect structures with PBEsol, and then, with r²SCAN, the best at each charge that the defect held. A relaxation stops, often at its first step in the second functional, once it is predicted to gain under 4 meV more in the first or 8 meV in the second, and that gain is counted. One that runs out of steps may have up to 50 meV left. The size correction (after Kumagai and Oba) uses a static permittivity of 7.8 to 8.6 by axis.", "At a charge of 0 or above, the vacancy's holes can bond the anions around it in many ways. So further starting structures brought those anions together, or moved one towards the empty site. The most promising new structures, if any, were also relaxed in r²SCAN, and count where it finds them clearly lower. A still lower one isn't ruled out.", "The remaining notes are on the crystal's structure and ground state.", "The gap in r²SCAN is typically 20 to 30% too narrow, by our tests."], "structure": {"cell": {"a": 4.466, "c": 8.417}, "sites": [["Mg", "2a", 0, 0, 0], ["Al", "4d", 0, 0.5, 0.25], ["Si", "2b", 0, 0, 0.5], ["N", "8i", 0.2211, 0.2211, 0.3737]], "relaxed_in": "r²SCAN", "starting_structure": "a calculated one from the Alexandria database"}, "values": {"host_band_gap_eV": 5.5, "stable_charges": [0, -1, -2], "further_charges_may_be_stable": true, "transition_levels": [{"charges": "0/-1", "above_valence_band_eV": null, "below_conduction_band_eV": null}, {"charges": "-1/-2", "above_valence_band_eV": 2.96, "below_conduction_band_eV": 2.53}]}, "ground_state": {"method": "r²SCAN", "program": "our DFT code", "energy_above_hull_meV_per_atom": 43, "magnetic_order": "none"}, "notes_on_the_results": {"notes": ["VASP then ran DD-RSH-CAM on three of the defect's structures and on the perfect cell, with the atoms held. Those are the states that were stable in r²SCAN or might become so, and the hybrid hasn't tested any other charge. The valence-band top is the perfect cell's highest level, moved by r²SCAN's step from its k-point to the true top, and the gap of 5.5 eV is DD-RSH-CAM's by our DFT code. DD-RSH-CAM's share of exact exchange falls from 100% at short range to 24% at long range, which is the inverse of the crystal's electronic permittivity, and is half way between at 0.3 Å.", "As the Fermi level rises through the gap, the defect's charge goes from 0 to −1, then −2. (0/−1) isn't settled: at a charge of 0, a further hole may well be held like the one before it, but this method can't show by how much. (−1/−2) lies 2.96 eV above the valence-band top and 2.53 eV below the conduction-band bottom. It isn't known whether the defect can turn positive.", "Counting from the valence-band top, the study from r²SCAN's energies, in HSE06's gap of 4.5 eV, has (0/−1) not settled; (−1/−2) at 2.54 eV. That puts (−1/−2) 1.94 eV below HSE06's conduction-band bottom. That study's energy at a charge of −1 isn't plain r²SCAN's, whose self-interaction tends to spread a carrier. The trapped hole's energy is taken from its orbital, as calculated in the same structure without that carrier.", "At a charge of −2, its 4 nearest N (at first 2.06 Å away) move about 0.1 Å outwards. At a charge of −1, with one unpaired electron and 74% of the atoms' spin on one N, its 4 nearest N (at first 2.06 Å away) move about 0.1 Å outwards.", "With self-interaction taken out, the study in r²SCAN traps a hole 2.54 eV from the valence-band top, at a charge of −1. Methods can differ by half an eV or more on such a carrier, even on one structure."], "on_the_method": {"known_error": "This sort of defect wasn't checked systematically, but donors' levels deeper than 0.1 eV were 0.4 eV from measured ones on average, and anion vacancies' 0.2 eV."}}, "run_times": {"this_property": ["Our DFT code, r²SCAN DFPT permittivity and Born charges with their ground state (8 atoms, 5×5×5 k-mesh, further k-points of its own for the field's response): 9 s on 4 vCPUs (AMD EPYC).", "Our DFT code, RPA@r²SCAN dielectric matrix at one q-point with its ground state (8 atoms, 9 k-points, 753 empty bands, 150 eV screening cutoff): 12 s on 4 vCPUs (Intel Xeon).", "Our DFT code, DD-RSH-CAM single point (8 atoms, 75 k-points): 9 s on 16 vCPUs (Intel Xeon).", "Our DFT code, DD-RSH-CAM's screened stand-in single point with band energies (8 atoms, 75 k-points, bands at 4 k-points): 24 s on 16 vCPUs (AMD EPYC).", "Our DFT code, r²SCAN single point (8 atoms, 5×5×5 k-mesh): 6 s on 4 vCPUs (AMD EPYC).", "Our DFT code, HSE06 single point with band energies (8 atoms, 75 k-points, bands at 4 k-points): 20 s on 16 vCPUs (AMD EPYC).", "Our DFT code, r²SCAN single point with band energies (8 atoms, 245 k-points, bands at 4 k-points): 7 s on 4 vCPUs (AMD EPYC).", "Our DFT code, r²SCAN DFPT Γ-point phonons, permittivity and Born charges with their ground state (8 atoms, 5×5×5 k-mesh, further k-points of its own for the field's response): 16 s on 4 vCPUs (Intel Xeon 6975P-C).", "pydefect, finite-size charge corrections, 36 runs: 2 to 4 s each on 4 vCPUs (AMD EPYC), summing to 87 s.", "Its runs, timed or not, include those on the perfect crystal, and the semilocal search for the defect's structures."]}}